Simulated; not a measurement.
{"formula": "PI3", "space_group": "P6_3", "property": "spin–orbit splittings at the band edges", "method": {"name": "r²SCAN with spin–orbit coupling", "program": "dft", "known_error": "In our tests on 11 semiconductors with no atom heavier than tellurium, r²SCAN's split-off energies were typically 5% under the measured ones (in Carrier and Wei, arXiv:cond-mat/0403409), while its gaps are usually too narrow, and its spin splittings have had only one test against measurement (Sakano et al., arXiv:1205.3005)."}, "notes": ["The bands, and so the gap, were made self-consistent with spin–orbit coupling, with no atom moved.", "Coordinates of k are in the reciprocal axes of the conventional cell.", "The remaining notes are on the crystal's structure and ground state.", "A real form can lie above another if it is made at high pressure or temperature. DFT can also misrank two forms, as r²SCAN puts rutile above anatase, and hcp Co above bcc.", "In a crystal of molecules, the gap in r²SCAN+rVV10 was typically 35 to 45% narrower than by G₀W₀ in our tests.", "With spin–orbit coupling a gap in r²SCAN+rVV10 is usually too narrow, so it needn't be nearer the real one than the gap without."], "structure": {"cell": {"a": 7.066, "c": 7.301}, "sites": [["P", "2b", "1/3", "2/3", 0], ["I", "6c", 0.025, 0.3398, 0.8561]], "relaxed_in": "r²SCAN+rVV10", "starting_structure": "a calculated one from the Materials Project"}, "values": {"r²SCAN_gap_without_the_coupling_eV": 2.18, "r²SCAN_gap_with_the_coupling_eV": 2.02, "valence_top_at": "K", "conduction_bottom_at": "near k = (0.38, 0.25, 0)", "valence_spin_splitting_meV": 130, "conduction_spin_splitting_meV": 34}, "ground_state": {"method": "r²SCAN+rVV10", "program": "dft", "energy_above_hull_meV_per_atom": 12, "magnetic_order": "none"}, "notes_on_the_results": {"notes": ["Without the coupling, neither edge is a threefold level that lies clear of the other bands, so no split-off energy is given.", "Spins at the valence edge: the band's two branches lie 126 meV apart. The edge is a valley away from the k-points at which time reversal makes them meet, so it has no linear coefficient. Of such points the band comes nearest to the edge at M, 41 meV lower, near which its branches part by 2αk, with α of 0.33 eV Å along [3 −2 0], 0.12 roughly along [1 1 0], and next to nothing at right angles to both.", "Spins at the conduction edge: the band's two branches lie 34 meV apart. The edge is a valley away from the k-points at which time reversal makes them meet, so it has no linear coefficient. Of such points the band comes nearest to the edge at M, 67 meV higher, near which its branches part by 2αk, with α of 0.22 eV Å roughly along [1 2 0] and 0.08 across it.", "The remaining notes are on the crystal's structure and ground state.", "Another structure of this formula, one built by analogy with a form of AsI₃, in space group R-3, lies 11 meV per atom below the crystal."]}, "run_times": {"this_property": ["r²SCAN single point, 2 runs (8 atoms): 9 s (4×4×4 k-mesh) and 14 s (135 k-points) on 4 vCPUs (AMD EPYC).", "r²SCAN single point with band energies, 2 runs (8 atoms, 4×4×4 k-mesh): 9 s (bands at 33 k-points) and 14 s (bands at 20 k-points) on 4 vCPUs (AMD EPYC).", "r²SCAN+SOC single point with band energies (8 atoms, 4×4×4 k-mesh, with a search for the band edges over many further k-points): 26 s on 16 vCPUs (AMD EPYC).", "Together these used 10 vCPU-minutes."]}}